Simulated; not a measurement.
{"formula": "Co2B2O5", "space_group": "P-1", "property": "vacancy", "of": {"defect": "Co vacancy", "site": ["Co", "2i", 0.2284, 0.2175, 0.3593], "charge": 0}, "method": {"name": "r²SCAN+U (U = 2.3 eV on Co) supercell, relaxed in a fixed cell", "program": "dft", "known_error": ""}, "notes": ["It is in an antiferromagnetic supercell of 108 atoms that repeats every 9.5 Å.", "With a U, the energy of elemental Co has a shift that is fitted to measured formation enthalpies.", "In the compound the chemical potential of Co is at most its element's, and wherever it is lower, the vacancy costs less by as much.", "Only the neutral defect was calculated, though in a crystal with a gap a charged one may cost less.", "An element's sites are numbered in the order in which the structure lists them.", "The remaining notes are on the crystal's structure and ground state.", "In our tests on oxides, the gap in r²SCAN with a U missed measured ones by 0.5 eV on average, and was about as often too wide as too narrow.", "r²SCAN+U can choose the wrong magnetic order, or give one to a crystal that really has none."], "values": {"formation_energy_with_its_atom_put_in_its_element_eV": 3.94, "element_as": "Co's fitted energy", "change_of_net_moment_muB": 1.0}, "structure": {"cell": {"a": 3.173, "b": 6.168, "c": 9.256, "alpha": 104.41, "beta": 90.57, "gamma": 92.02}, "sites": [["Co", "2i", 0.2284, 0.2175, 0.3593], ["Co", "2i", 0.2633, 0.6278, 0.8996], ["B", "2i", 0.1652, 0.1176, 0.8296], ["B", "2i", 0.1994, 0.6823, 0.354], ["O", "2i", 0.0617, 0.8618, 0.2992], ["O", "2i", 0.2416, 0.4783, 0.2558], ["O", "2i", 0.238, 0.3011, 0.945], ["O", "2i", 0.271, 0.7209, 0.5017], ["O", "2i", 0.2834, 0.9057, 0.8173]], "relaxed_in": "r²SCAN+U (U = 2.3 eV on Co)", "starting_structure": "a measured one from the Crystallography Open Database"}, "ground_state": {"method": "r²SCAN+U", "program": "dft", "energy_above_hull_meV_per_atom": 24, "magnetic_order": "antiferromagnetic"}, "notes_on_the_results": {"notes": ["Of the sites that DFT relaxed, the cheapest is Co1.", "Relaxing moves the nearest atoms: 6 O by 0.05 to 0.37 Å outwards. The only distance that shortens by 0.4 Å or more, to under 3.6 Å, is B–O, from 3.25 to 2.83 Å.", "The crystal's gap in r²SCAN+U is 3.36 eV, and the vacancy leaves 4.0 empty states in it, about 1.0 eV above the valence band, and 2.0 empty states in it, about 1.8 eV above the valence band, and 2.0 empty states in it, about 2.9 eV above the valence band. Further empty levels lie down to about 0.1 eV under the conduction band.", "If Co's charge in the crystal is +2, as was assumed, its vacancy leaves two holes. A U can hold them on single atoms, so relaxations were started with them on chosen atoms, and with none chosen. In the lowest, they go partly to 2 Co at 3.2 Å from the empty site. The moment within those atoms' spheres is 2.9 μB, against 2.6 in the crystal. Every start ended in that state. No start put a lone hole on a single anion. Other placements may be lower.", "A learned potential (PET-OMat) gave DFT its first guesses, and found no other low minimum by pushing the atoms around this vacancy. Two further starting structures for DFT, on one of the sites, had a new bond between two of the vacancy's anions. Those gave no clearly lower form. Also relaxed: Co2, 0.35 eV higher (its largest move is O's 0.26 Å)."]}, "run_times": {"this_property": ["The learned potential PET-OMat, relaxations of a supercell with a vacancy (107 atoms, 2 defect positions): 3.8 min on 16 vCPUs (AMD EPYC).", "r²SCAN+U relaxation in a fixed cell, 13 runs (8 k-points, spin-polarised): from 3.3 min (108 atoms, 5 steps) to 21 min (107 atoms, 15 steps) on 16 vCPUs (Intel Xeon), summing to 2.5 h.", "r²SCAN+U single point, 3 runs (spin-polarised): from 9 s (36 atoms, 24 k-points) to 3.9 min (107 atoms, 18 k-points) on 16 vCPUs, summing to 5.3 min.", "Together these used 42 vCPU-hours.", "Its runs, timed or not, include those on the perfect crystal, but not any shared ones behind its element's energy."]}}